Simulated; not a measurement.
{"formula": "ZnIn", "space_group": "Pm-3m", "property": "plasma frequency and Fermi velocity", "method": {"name": "r²SCAN", "program": "The DFT code and BoltzTraP2 26.3.1", "known_error": "In our tests on 28 metals, its plasma frequencies missed the measured ones by 13% in the median and were mostly too high, most of all in the magnets Fe and FeSn, at 1.7 and 2.6 times the measured."}, "notes": ["BoltzTraP2 interpolated the bands from 182 irreducible k-points. The sums over the Fermi surface are at 300 K, without spin–orbit coupling. The plasma frequency is Drude's, unscreened. All electrons are taken to have one mean free path λ, which isn't calculated. Correlations that make electrons heavier are left out."], "values": {"plasma_frequency_eV": 12.05, "rms_fermi_velocity_1e5_m_per_s": 17.4, "resistivity_times_mean_free_path_1e-16_ohm_m2": 6.02}, "structure": {"cell": {"a": 3.459}, "sites": [["Zn", "1a", 0, 0, 0], ["In", "1b", 0.5, 0.5, 0.5]], "relaxed_in": "r²SCAN", "starting_structure": "a guess, made by putting other elements into a known structure and scaling its cell"}, "ground_state": {"method": "r²SCAN", "program": "dft", "energy_above_hull_meV_per_atom": 181, "magnetic_order": "none"}, "notes_on_the_results": {"notes": ["On their own k-mesh, these sums have 0.38 states per eV and atom at the Fermi level.", "The remaining notes are on the crystal's structure and ground state.", "Another structure of this formula, one from OQMD in space group P6_3/mmc, lies 157 meV per atom below the crystal."]}, "run_times": {"this_property": ["r²SCAN single point with band energies, 3 runs (2 atoms, 11×11×11 k-mesh): from 6 s (bands at 85 k-points) to 13 s (bands at 182 k-points) on 4 vCPUs (Intel Xeon), summing to 25 s.", "BoltzTraP2, band interpolation and Boltzmann transport, 2 runs (2 atoms, 3 bands): 6 s (85 irreducible k-points) and 8 s (182 irreducible k-points) on 4 vCPUs (AMD EPYC).", "Together these used 2.6 vCPU-minutes."]}}